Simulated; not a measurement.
{"formula": "Ni2IrPdAl4", "space_group": "R-3m", "property": "optical response and colour of a metal", "method": {"name": "r²SCAN", "program": "dft", "known_error": "In our tests on 21 metals, its reflectance near 633 nm missed the measured one by 4 percentage points in the median, but by 19 to 28 in copper, TiN and AuAl₂, and in an earlier test by 38 in VN."}, "notes": ["The spectrum is that of independent particles, without local fields or spin–orbit coupling. The free electrons' damping isn't calculated, but taken as 0.1 eV. The transitions between bands are smeared by 0.1 eV, and their lifetimes, which would smooth peaks and dips, are left out.", "A reflectance is a flat surface's at normal incidence, and the colour is that of its mirror reflection in daylight. They and ε are means over polarisations. The film is free-standing and has that mean ε, and the sunlight is AM1.5G. The sphere is far smaller than the wavelength, and a value for a range is a mean over photon energy. The dip is the lowest clear local minimum from 390 to 750 nm, and its place is only rough.", "The lowest plasmon is taken as the first energy at which ε₁ rises through zero with an ε₂ under 2, or under 5 if that zero is sharp. The strongest peak of energy loss can lie far higher. Over 8 eV ε₁ often grazes zero, so the plasmon can be many eV wide, and another zero could have counted. Its energy hasn't been tested against measurement."], "values": {"unscreened_plasma_energy_of_free_electrons_eV": 5.26, "least_unscreened_plasma_energy_over_polarisations_eV": 4.78, "polarisation_of_plasmon_and_onset": "across c", "lowest_plasmon_eV": 19.78, "interband_onset_eV": null, "reflectance_percent": {"450 nm": 36, "550 nm": 40, "633 nm": 57, "650 nm": 61}, "permittivity_at_633_nm": {"ε1": -5.3, "ε2": 7.7}, "dip_in_reflectance": {"wavelength_nm": 490, "reflectance_percent": 33}, "interband_ε2": {"0.5 eV": 71, "0.75 eV": 73, "1 eV": 43, "1.25 eV": 19, "1.5 eV": 12, "2 eV": 7.2, "3 eV": 10, "5 eV": 6.8}, "plasmonic_quality_−ε1/ε2_at_633_nm": 0.69, "colour_CIELAB": {"L*": 71, "a*": 13, "b*": 8, "C*": 15}, "sunlight_absorbed_by_an_opaque_piece_percent": 37, "daylight_through_a_10_nm_film_percent": 49, "width_of_hyperbolic_range_eV": 0.0, "absorption_of_a_small_sphere_in_water_um2_per_um3": {"400 to 700 nm": 24, "700 to 1350 nm": 4.7}, "mean_interband_ε2_from_800_to_2500_nm": 41}, "structure": {"cell": {"a": 4.176, "c": 20.508}, "sites": [["Ni", "6c", 0, 0, 0.2528], ["Ir", "3a", 0, 0, 0], ["Pd", "3b", 0, 0, 0.5], ["Al", "6c", 0, 0, 0.1245], ["Al", "6c", 0, 0, 0.3745]], "relaxed_in": "r²SCAN", "starting_structure": "a calculated one from the Alexandria database"}, "ground_state": {"method": "r²SCAN", "program": "dft", "energy_above_hull_meV_per_atom": 37, "magnetic_order": "none"}, "notes_on_the_results": {"notes": ["The free electrons' plasma energy is 5.26 eV (5.5 across c and 4.8 along c). The plasmon is given for light polarised across c, where the crystal conducts best. That polarisation's ε₁ first rises through zero at 2.35 eV, but with an ε₂ of 7.3 that is too damped to count as a plasmon. The lowest zero that is sharp, or has little loss, is the plasmon at 19.78 eV.", "Up to 8 eV, the mean ε₂ of the transitions between bands has local peaks of 13 at 3.3 eV and 8.3 at 5.6 eV. For light polarised across c, the ε₂ of the transitions between bands is already over 1 at 0.3 eV, the lowest energy that is looked at, so no onset is given. A clear window, in which it stays under 1 just above the plasmon, is looked for only where the plasmon lies under 5 eV.", "At 633 nm, depending on the polarisation, it reflects 56% across c and 59% along c, a contrast of 3 points.", "Between 0.5 and 5 eV, a small sphere of it in water absorbs with its most prominent peak at 2.18 eV, where its cross-section for each volume is 31 μm² per μm³ and ε is −1.7 + 6.4i for the polarisation that absorbs most. By 5 eV that cross-section has risen further, to 43. The sphere's plasmon needs ε₁ near −3.5 and a small ε₂.", "From 3.34 eV to 4.27 eV, ε₁ is negative for one polarisation and positive for another, and that is the widest of several such stretches. But to count as hyperbolic it has to be larger in size than ε₂ in both, and no such range is 0.05 eV wide. Within that stretch it comes nearest at 3.72 eV, where ε is 0.97 + 9.0i across c and −2.1 + 9.6i along c."]}, "run_times": {"this_property": ["r²SCAN single point with independent-particle optics (8 atoms, 784 k-points, 97 bands, k·p interpolation between the k-points): 82 s on 4 vCPUs (AMD EPYC)."]}}